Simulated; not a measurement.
{"formula": "Nb2NiZn3", "space_group": "P6_3/mmc", "property": "optical response and colour of a metal", "method": {"name": "r²SCAN", "program": "dft", "known_error": "In our tests on 21 metals, its reflectance near 633 nm missed the measured one by 4 percentage points in the median, but by 19 to 28 in copper, TiN and AuAl₂, and in an earlier test by 38 in VN."}, "notes": ["The spectrum is that of independent particles, without local fields or spin–orbit coupling. The free electrons' damping isn't calculated, but taken as 0.1 eV. The transitions between bands are smeared by 0.1 eV, and their lifetimes, which would smooth peaks and dips, are left out.", "A reflectance is a flat surface's at normal incidence, and the colour is that of its mirror reflection in daylight. They and ε are means over polarisations. The film is free-standing and has that mean ε, and the sunlight is AM1.5G. The sphere is far smaller than the wavelength, and a value for a range is a mean over photon energy. The dip is the lowest clear local minimum from 390 to 750 nm, and its place is only rough.", "These are the figures of the magnetic order that is given, and can change much with that order. The plasma energy and colour can be far off if the moments are false.", "The lowest plasmon is taken as the first energy at which ε₁ rises through zero with an ε₂ under 2, or under 5 if that zero is sharp. The strongest peak of energy loss can lie far higher. Over 8 eV ε₁ often grazes zero, so the plasmon can be many eV wide, and another zero could have counted. Its energy hasn't been tested against measurement."], "caution": "The crystal's structure or ground state is in some doubt; see the notes after the results.", "values": {"unscreened_plasma_energy_of_free_electrons_eV": 3.25, "least_unscreened_plasma_energy_over_polarisations_eV": 3.17, "polarisation_of_plasmon_and_onset": "none, as they are those of the mean ε", "lowest_plasmon_eV": 16.64, "interband_onset_eV": null, "reflectance_percent": {"450 nm": 52, "550 nm": 56, "633 nm": 56, "650 nm": 57}, "permittivity_at_633_nm": {"ε1": -1.4, "ε2": 22}, "dip_in_reflectance": {"wavelength_nm": 400, "reflectance_percent": 49}, "interband_ε2": {"0.5 eV": 87, "0.75 eV": 61, "1 eV": 52, "1.25 eV": 37, "1.5 eV": 29, "2 eV": 22, "3 eV": 14, "5 eV": 5.6}, "plasmonic_quality_−ε1/ε2_at_633_nm": 0.06, "colour_CIELAB": {"L*": 79, "a*": 0, "b*": 4, "C*": 4}, "sunlight_absorbed_by_an_opaque_piece_percent": 39, "daylight_through_a_10_nm_film_percent": 22, "width_of_hyperbolic_range_eV": 0.0, "absorption_of_a_small_sphere_in_water_um2_per_um3": {"400 to 700 nm": 15, "700 to 1350 nm": 4.5}, "mean_interband_ε2_from_800_to_2500_nm": 51}, "structure": {"cell": {"a": 4.973, "c": 7.957}, "sites": [["Nb", "4f", "1/3", "2/3", 0.0637], ["Ni", "2a", 0, 0, 0], ["Zn", "6h", 0.8317, 0.6634, 0.25]], "relaxed_in": "r²SCAN", "starting_structure": "a calculated one from the Alexandria database"}, "ground_state": {"method": "r²SCAN", "program": "dft", "energy_above_hull_meV_per_atom": 35, "magnetic_order": "ferromagnetic"}, "notes_on_the_results": {"notes": ["The free electrons' plasma energy is 3.25 eV (3.2 across c and 3.4 along c). The mean ε₁ first rises through zero at 5.42 eV, but with an ε₂ of 5.5 that is too damped to count as a plasmon. The lowest zero that is sharp, or has little loss, is the plasmon at 16.64 eV. By axis, the lowest plasmons are: none under 8 eV (a zero at 1.93 eV is too damped) across c and 5.64 eV (a zero at 0.38 eV is too damped) along c.", "Up to 8 eV, the mean ε₂ of the transitions between bands has a local peak of 9.0 at 6.6 eV. It is already over 1 at 0.3 eV, the lowest energy that is looked at, so no onset is given. A clear window, in which it stays under 1 just above the plasmon, is looked for only where the plasmon lies under 5 eV.", "At 633 nm, by axis, ε is 0.17 + 20i across c and −4.6 + 27i along c. Depending on the polarisation, it reflects 54% across c and 61% along c, a contrast of 8 points by the unrounded values.", "The absorption of a small sphere of it in water has no strong, clear peak between 0.5 and 5 eV, but rises to 85 μm² per μm³ by 5 eV. The sphere's plasmon needs ε₁ near −3.5 and a small ε₂.", "From 1.94 eV to 2.60 eV, ε₁ is negative for one polarisation and positive for another, and that is the widest of several such stretches. But to count as hyperbolic it has to be larger in size than ε₂ in both, and no such range is 0.05 eV wide. Within that stretch it comes nearest at 2.16 eV, where ε is 0.74 + 19i across c and −9.3 + 23i along c.", "The remaining notes are on the crystal's structure and ground state.", "DFT often gives a metal weak moments that the real one lacks, so this one's may not be real."]}, "run_times": {"this_property": ["r²SCAN single point with independent-particle optics (12 atoms, 700 k-points, 167 bands, k·p interpolation between the k-points, spin-polarised): 70 s on 16 vCPUs (AMD EPYC)."]}}